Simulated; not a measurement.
{"formula": "MoSeS", "space_group": "P-3m1", "property": "point defect", "of": {"defect": "F on Se's site"}, "method": {"name": "HSE06 supercell at one k-point, with the atoms held where r²SCAN+rVV10 left them after a search in PBEsol, and corrected for its size", "program": "VASP 6.6.1, with our DFT code for the band gap and the permittivities, and pydefect 0.10.1 for the correction"}, "notes": ["Charges from +1 to −1 were calculated, in a supercell of 54 atoms whose images lie 9.7 Å apart. There, at one mean-value k-point, away from Γ, VASP relaxed eleven defect structures with PBEsol, and then, with r²SCAN+rVV10, the best at each charge that the defect held. A relaxation stops, often at its first step in the second functional, once it is predicted to gain under 4 meV more in the first or 8 meV in the second, and that gain is counted. One that runs out of steps may have up to 50 meV left. The size correction (after Kumagai and Oba) uses a static permittivity of 6.3 to 15.8 by axis.", "Only the nearest neighbours are listed, so longer bonds may be left out."], "caution": "The crystal's structure or ground state is in some doubt; see the notes after the results.", "structure": {"cell": {"a": 3.238, "c": 12.775}, "sites": [["Mo", "2d", "1/3", "2/3", 0.2401], ["Se", "2d", "1/3", "2/3", 0.6276], ["S", "2d", "1/3", "2/3", 0.8791]], "relaxed_in": "r²SCAN+rVV10", "starting_structure": "a calculated one from the Open Quantum Materials Database"}, "values": {"host_band_gap_eV": 1.26, "stable_charges": [1, 0], "transition_levels": [{"charges": "+1/0", "above_valence_band_eV": 0.36, "below_conduction_band_eV": 0.9}]}, "ground_state": {"method": "r²SCAN+rVV10", "program": "our DFT code", "energy_above_hull_meV_per_atom": 10, "magnetic_order": "none"}, "notes_on_the_results": {"notes": ["VASP then ran HSE06 on three of the defect's structures and on the perfect cell, with the atoms held. Those are the states that were stable in r²SCAN or might become so, and the hybrid hasn't tested any other charge. The valence-band top is the perfect cell's highest level, moved by r²SCAN's step from its k-point to the true top, and the gap of 1.3 eV is HSE06's by our DFT code.", "As the Fermi level rises through the gap, the defect's charge goes from +1 to 0. (+1/0) lies 0.36 eV above the valence-band top and 0.90 eV below the conduction-band bottom. No negative state was found to be stable in the gap (though the crossing (0/−1) lies only 0.08 eV inside the conduction band).", "Counting from the valence-band top, the study from r²SCAN+rVV10's energies, in the same gap, has (+1/0) at 0.46 eV; (0/−1) at 1.24 eV.", "At a charge of +1, it has 3 Mo at 2.21 Å, where Se had 3 Mo at 2.52 Å, and lies 0.5 Å off the site. At a charge of 0, with one unpaired electron and 75% of the atoms' spin on one Mo, it has 3 Mo at 2.15 to 2.67 Å, where Se had 3 Mo at 2.52 Å, and lies 0.5 Å off the site.", "The remaining notes are on the crystal's structure and ground state.", "At its size, the gap in r²SCAN+rVV10 is typically 20 to 40% too narrow, by our tests, and can be under half the real one."], "on_the_method": {"known_error": "Twenty donors' levels were 0.13 eV from measured ones on average, but the eight deeper than 0.1 eV were 0.3 off and the worst 1.2."}}, "run_times": {"this_property": ["Our DFT code, r²SCAN single point, 2 runs (6 atoms): 5 s (98 k-points) and 9 s (432 k-points) on 4 vCPUs.", "Our DFT code, r²SCAN single point with band energies, 3 runs (6 atoms, 225 k-points): from 5 s (bands at 21 k-points) to 13 s (bands at 179 k-points) on 4 vCPUs (AMD EPYC), summing to 26 s.", "Our DFT code, HSE06 single point with band energies (6 atoms, 225 k-points, bands at 1 k-point): 59 s on 16 vCPUs (AMD EPYC).", "Our DFT code, HSE06 single point (6 atoms, 225 k-points): 38 s on 16 vCPUs (AMD EPYC).", "Our DFT code, r²SCAN single point with band energies (6 atoms, 225 k-points, bands at 4 k-points): 6 s on 4 vCPUs (AMD EPYC).", "Our DFT code, r²SCAN DFPT Γ-point phonons, permittivity and Born charges with their ground state (6 atoms, 225 k-points, further k-points of its own for the field's response): 25 s on 16 vCPUs (AMD EPYC).", "pydefect, finite-size charge corrections, 12 runs: 2 s each on 4 vCPUs (Intel Xeon), summing to 24 s.", "Its runs, timed or not, include those on the perfect crystal, and the semilocal search for the defect's structures."]}}